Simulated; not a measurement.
{"formula": "K3PdHS2O6Cl2", "space_group": "Cmc2_1", "property": "electric field gradients and quadrupole couplings", "method": {"name": "r²SCAN", "program": "dft", "known_error": "In our tests on 74 crystals, 83 quadrupole couplings of various elements lay typically 10% from the measured ones, and within 25% four times in five, though small ones can be far off."}, "notes": ["The gradients are for atoms at rest. Vzz is the tensor's principal value of largest size. A coupling is the size of eQVzz/h, for the isotope's tabulated quadrupole moment Q (Stone, IAEA, INDC(NDS)-0833, 2021). A site's number counts its element's sites in the structure's order.", "Our tests had no ²H. Where water or a CH₃, NH₃ or NH₄ group turns, a measured coupling is an average, and can be far smaller.", "The remaining notes are on the crystal's structure and ground state.", "In our tests on compounds of Rh, Ir, Pd, Pt or Au with oxygen or a halogen, the gap in r²SCAN was typically 30 to 50% narrower than HSE06's, which may itself be too wide."], "caution": "Some of these results are doubtful; see the notes after them.", "structure": {"cell": {"a": 15.113, "b": 10.405, "c": 7.034}, "sites": [["K", "4a", 0, 0.1226, 0], ["K", "8b", 0.2232, 0.3571, 0.1813], ["Pd", "4a", 0, 0.2495, 0.5257], ["H", "4a", 0, 0.4924, 0.7517], ["S", "8b", 0.1091, 0.3544, 0.6822], ["Cl", "8b", 0.1119, 0.1191, 0.3752], ["O", "8b", 0.0787, 0.4882, 0.7459], ["O", "8b", 0.1286, 0.2763, 0.8534], ["O", "8b", 0.1897, 0.3745, 0.5691]], "relaxed_in": "r²SCAN", "starting_structure": "a calculated one from the Materials Project"}, "values": {"sites": {"K1": {"Vzz_1e21_V_per_m2": 1.2, "asymmetry": 0.7, "isotope": "39K", "quadrupole_coupling_size_MHz": 1.74, "highest_NQR_line_MHz": 0.941}, "K2": {"Vzz_1e21_V_per_m2": 1.78, "asymmetry": 0.63, "isotope": "39K", "quadrupole_coupling_size_MHz": 2.59, "highest_NQR_line_MHz": 1.38}, "Pd": {"Vzz_1e21_V_per_m2": null}, "H": {"Vzz_1e21_V_per_m2": 0.56, "asymmetry": 0.93, "isotope": "2H", "quadrupole_coupling_size_MHz": 0.039, "highest_NQR_line_MHz": 0.038}, "S": {"Vzz_1e21_V_per_m2": -8.83, "asymmetry": 0.43, "isotope": "33S", "quadrupole_coupling_size_MHz": 14.8, "highest_NQR_line_MHz": 7.64}, "Cl": {"Vzz_1e21_V_per_m2": 12.9, "asymmetry": 0.23, "Vzz_axis": "towards a neighbouring Pd", "isotope": "35Cl", "quadrupole_coupling_size_MHz": 25.5, "highest_NQR_line_MHz": 12.9}, "O1": {"Vzz_1e21_V_per_m2": 13.0, "asymmetry": 0.6, "isotope": "17O", "quadrupole_coupling_size_MHz": 8.06, "highest_NQR_line_MHz": 2.28}, "O2": {"Vzz_1e21_V_per_m2": 12.4, "asymmetry": 0.04, "isotope": "17O", "quadrupole_coupling_size_MHz": 7.69, "highest_NQR_line_MHz": 2.31}, "O3": {"Vzz_1e21_V_per_m2": 12.8, "asymmetry": 0.14, "isotope": "17O", "quadrupole_coupling_size_MHz": 7.95, "highest_NQR_line_MHz": 2.38}}}, "ground_state": {"method": "r²SCAN", "program": "dft", "energy_above_hull_meV_per_atom": 62, "magnetic_order": "none"}, "notes_on_the_results": {"notes": ["In 10²¹ V/m², Vzz comes out as −6.79 (asymmetry 0.56) at Pd. That isn't given as a value, since it's what is left of large parts that cancel, on which our codes have disagreed.", "By Löwdin's projections, Cl's p orbital along the axis of Vzz holds 1.74 electrons, and the two across it 1.95 each on average. These counts move charge from anions to cations, so they compare only between sites with like neighbours, and to about 0.03 electron. In our tests such counts followed large changes of a gradient, but not always those of about 10%.", "Where the asymmetry is near 1, Vzz's sign and axis say little."]}, "run_times": {"this_property": ["r²SCAN single point with electric field gradients (30 atoms, 72 k-points): 15 s on 16 vCPUs (AMD EPYC).", "r²SCAN single point (30 atoms, 72 k-points): 28 s on 16 vCPUs (AMD EPYC).", "Together these used 11 vCPU-minutes."]}}